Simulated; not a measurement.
{"formula": "KSnAs", "space_group": "P6_3mc", "property": "band gap", "method": {"name": "HSE06, without phonons or spin–orbit coupling, but for the values that name the coupling", "program": "dft"}, "notes": ["The change that spin–orbit coupling makes to the gap is from HSE06 made self-consistent with it.", "In our tests on 16 gaps under 4 eV, HSE06 with the coupling was 0.2 eV narrower than measured on average, and it can be 1 eV narrower in an ionic crystal."], "values": {"band_gap_eV": 0.92, "gap_type": "direct", "valence_top_at": "Γ", "conduction_bottom_at": "Γ", "least_direct_gap_eV": 0.92, "band_gap_with_spin_orbit_eV": 0.87, "gap_type_with_spin_orbit": "indirect, but nearly direct", "least_direct_gap_with_spin_orbit_eV": 0.89}, "structure": {"cell": {"a": 4.115, "c": 12.682}, "sites": [["K", "2b", "1/3", "2/3", 0], ["Sn", "2a", 0, 0, 0.2181], ["As", "2b", "1/3", "2/3", 0.3221]], "relaxed_in": "r²SCAN+rVV10", "starting_structure": "a measured one from the Crystallography Open Database"}, "measured": ["The measured optical gap is 0.65 eV, from a Tauc plot for an indirect gap, at an unstated temperature, by diffuse reflectance, taken here to be of the form with space group P6_3mc (Arguilla et al., Journal of Materials Chemistry C, 2017).", "A measured optical gap includes the effect of vibrations, which usually narrow it, by as much as 1 eV in the widest gaps. The exciton's binding lowers it too, and only some calculations include that. It can lie above a calculated one where the gap is indirect or forbidden, or where it is read from a Tauc plot, which depends on the kind of transition that is assumed."], "ground_state": {"method": "r²SCAN+rVV10", "program": "dft", "energy_above_hull_meV_per_atom": 0, "band_gap_eV": 0.73, "band_gap_with_spin_orbit_eV": 0.68, "magnetic_order": "none"}, "notes_on_the_results": {"on_the_method": {"known_error": "In our tests on 27 semiconductors to which it gave under 1 eV, HSE06 missed the measured gap by 0.2 eV on average."}}, "run_times": {"this_property": ["HSE06 single point with band energies, 2 runs (6 atoms): 17 s (32 k-points, bands at 1 k-point) and 27 s (147 k-points, bands at 3 k-points) on 16 vCPUs (AMD EPYC).", "HSE06+SOC single point with band energies (6 atoms, 32 k-points, bands at 1 k-point): 3.2 min on 16 vCPUs (Intel Xeon).", "Together these used 64 vCPU-minutes."]}}